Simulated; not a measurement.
{"formula": "Rb4I3Cl", "space_group": "Cmmm", "property": "relaxed structure and formation energy", "method": {"name": "r²SCAN+rVV10", "program": "our DFT code"}, "notes": ["A learned potential took the relaxation's first steps, and DFT finished it. No distortion of lower symmetry was looked for, except any that an order of spins or orbitals brings, so the crystal may be unstable against one.", "The values with spin–orbit coupling rest on a further run, with no atom moved. All the others leave it out. In our tests on six compounds, our DFT code and VASP differed by 0.01 eV per atom on average in the coupling's effect on the formation energy.", "The hull is built from a list of measured and predicted phases of these elements, in the same method. Most of those were relaxed by a learned potential and then loosely by DFT, which in a few left the potential's cell as it was.", "A label such as Rb1 counts that element's sites, in the structure's order.", "The formation energy is relative to bcc Rb, solid I₂ and Cl₂ molecules.", "Our list of phases has no other structure of this formula, so none was compared.", "The gap of a halide in r²SCAN+rVV10 is typically 25 to 35% too narrow, by our tests.", "With spin–orbit coupling a gap in r²SCAN+rVV10 is usually too narrow, so it needn't be nearer the real one than the gap without."], "values": {"formation_energy_eV_per_atom": -1.833, "energy_above_hull_meV_per_atom": 20, "cohesive_energy_eV_per_atom": 2.96, "band_gap_eV": 4.27, "gap_is_direct": true, "least_direct_gap_eV": 4.27, "density_g_per_cm3": 3.48, "volume_Å3_per_atom": 45.24, "magnetic_order": "none", "formation_energy_with_spin_orbit_eV_per_atom": -1.823, "band_gap_with_spin_orbit_eV": 4.01, "least_direct_gap_with_spin_orbit_eV": 4.01, "dimensions_of_bonding": 3, "is_polar": false, "nearest_neighbours_Å": {"Rb–Cl": 3.41, "Rb–I": 3.57}, "neighbours": {"Rb1": "2 Cl at 3.43 Å and 4 I (2 at 3.57 and 2 at 3.70 Å) [RbCl₂I₄ octahedron, angles 86 to 94°]", "Rb2": "1 Cl at 3.41 Å and 5 I (4 at 3.57 and 1 at 3.72 Å) [RbClI₅ octahedron]", "I1": "6 Rb (4 at 3.70 and 2 at 3.72 Å)", "I2": "6 Rb at 3.57 Å", "Cl": "6 Rb (2 at 3.41 and 4 at 3.43 Å)"}, "lowest_mixture_of_other_formulas": [{"formula": "RbI", "space_group": "Fm-3m", "share_of_atoms": 0.75, "formation_energy_eV_per_atom": -1.71, "structure_is_from": "the Materials Project"}, {"formula": "RbCl", "space_group": "Pm-3m", "share_of_atoms": 0.25, "formation_energy_eV_per_atom": -2.282, "structure_is_from": "the Materials Project"}], "energy_above_that_mixture_meV_per_atom": 20}, "structure": {"cell": {"a": 10.093, "b": 14.25, "c": 5.033}, "sites": [["Rb", "4g", 0.2308, 0, 0], ["Rb", "4j", 0, 0.239, 0.5], ["I", "2c", 0.5, 0, 0.5], ["I", "4e", 0.25, 0.25, 0], ["Cl", "2d", 0, 0, 0.5]], "relaxed_in": "r²SCAN+rVV10", "before_relaxation": {"source": "a calculated one from the Alexandria database", "space_group": "Cmmm", "cell": {"a": 10.433, "b": 14.614, "c": 5.111}, "sites": [["Rb", "4g", 0.2307, 0, 0], ["Rb", "4j", 0, 0.2399, 0.5], ["I", "2c", 0.5, 0, 0.5], ["I", "4e", 0.25, 0.25, 0], ["Cl", "2d", 0, 0, 0.5]]}}, "notes_on_the_results": {"notes": ["The RbCl in the mixture lies 5 meV per atom below its usual form, which is in space group Fm-3m (COD 9009736).", "The relaxed crystal is itself among the listed phases, one from Alexandria.", "No moments survive from a start with parallel spins.", "The band gap is direct, at Γ."], "on_the_method": {"known_error": "On compounds with a large volume per atom in our tests, it missed measured formation enthalpies by 0.06 eV per atom and volumes by 1.7% on average. Its competing phases and elements may have used any of our builds. Put on one zero, their energies agreed within 0.13 meV per atom in nine of ten, but about one magnetic run in fifty ended in another state."}}, "run_times": {"relaxation_and_ground_state": ["The learned potential PET-MAD, first guess at the structure, which DFT may not use (8 atoms): 10 s on 4 vCPUs (Intel Xeon).", "Our DFT code, r²SCAN+rVV10 single point, 2 runs (8 atoms): 8 s (16 k-points) and 22 s (32 k-points, spin-polarised) on 4 vCPUs (Intel Xeon).", "Our DFT code, r²SCAN+rVV10 relaxation (8 atoms, 32 k-points, 6 steps): 24 s on 4 vCPUs (Intel Xeon).", "Our DFT code, r²SCAN+rVV10 relaxation (8 atoms, 120 k-points, 2 steps): 8 s on 16 vCPUs (Intel Xeon).", "Our DFT code, r²SCAN+rVV10 single point with band energies, 2 runs (8 atoms, 32 k-points): 12 s (bands at 4 k-points) and 17 s (bands at 33 k-points) on 4 vCPUs (Intel Xeon).", "Our DFT code, r²SCAN+rVV10+SOC single point with band energies, 2 runs (8 atoms, 16 k-points): 5 s (with a search for the band edges over many further k-points) and 10 s (bands at 9 k-points) on 16 vCPUs.", "Together these used 12 vCPU-minutes."]}}